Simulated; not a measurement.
{"formula": "BaCeAgSe3", "space_group": "Cmcm", "property": "magnetic ground state among collinear orders", "method": {"name": "r²SCAN+rVV10", "program": "dft", "known_error": "On compounds of Ce, Yb and the actinides in our tests, it told rightly whether a magnet has a net moment or is an antiferromagnet in 29 of 41, and gave moments to 30 of 43 that have no magnetic order. Its competing phases and elements may have used any of our builds. Put on one zero, their energies agreed within 0.13 meV per atom in nine of ten, but about one magnetic run in fifty ended in another state."}, "notes": ["The moments are spins alone, and a site's is that within a sphere whose radius is about 0.4 of its atom's shortest bond.", "r²SCAN leaves the 4f electron of trivalent Ce at the Fermi level, which can make an insulator a metal. A partly filled 4f shell has several states in r²SCAN, and a calculation can end in one that is up to 0.1 eV per atom above the lowest.", "Beside the open 4f shell of trivalent Ce, Eu or Yb, the gap in r²SCAN+rVV10 usually opens at the 4f levels, and was 4 to 8 times too narrow in our tests on five oxides.", "The moment on Ce is the spin alone, without the orbital moment, which opposes the spin and is usually larger."], "caution": "Some of these results are doubtful; see the notes after them.", "structure": {"cell": {"a": 4.354, "b": 14.14, "c": 10.981}, "sites": [["Ag", "4c", 0, 0.4711, 0.25], ["Ba", "4c", 0, 0.7498, 0.25], ["Ce", "4a", 0, 0, 0], ["Se", "4c", 0, 0.0806, 0.25], ["Se", "8f", 0, 0.3601, 0.058]], "relaxed_in": "r²SCAN+rVV10", "starting_structure": "a calculated one from the Open Quantum Materials Database"}, "values": {"magnetic_order": "ferromagnetic", "kind_of_order_is_decided_in_this_method": false, "net_moment_μB_per_formula_unit": 1.0, "magnetisation_T": 0.069, "site_moments_μB": {"Ce": 1.01}, "list_of_orders": [{"order": "spins opposed in all of the Ce–Ce pairs at 4.35 Å, all at 5.49 Å and half at 7.40 Å", "energy_meV_per_magnetic_atom": -0.3}, {"order": "spins opposed in none of the Ce–Ce pairs at 4.35 Å, all at 5.49 Å and all at 7.40 Å", "energy_meV_per_magnetic_atom": -0.3}, {"order": "spins opposed in all of the Ce–Ce pairs at 4.35 Å, half at 5.49 Å and half at 7.40 Å", "energy_meV_per_magnetic_atom": -0.1}, {"order": "spins opposed in none of the Ce–Ce pairs at 4.35 Å, half at 5.49 Å and all at 7.40 Å", "energy_meV_per_magnetic_atom": 0.0}, {"order": "parallel spins", "energy_meV_per_magnetic_atom": 0}]}, "ground_state": {"method": "r²SCAN+rVV10", "program": "dft", "energy_above_hull_meV_per_atom": 0}, "notes_on_the_results": {"notes": ["By their coarse meshes of k-points, the list's energies can be several meV off.", "The lowest orders that were compared lie within 1 meV per magnetic atom of each other, so in this method the crystal would order only below about 10 K, if at all, unless other pairs of spins couple more strongly.", "The magnetic order is undecided, since the lowest states are too close to rank with confidence. One of them has opposed spins and no net moment, and the values are for another.", "No state is clearly lower than this one, of those found from ten collinear starts. The list's distances and energies, per Ce, are from rougher runs with fewer k-points, on the structure relaxed from parallel spins. With the full k-points, and relaxed only where that promised a gain, the best other state lies 0.1 meV per Ce lower. That is so slight that parallel spins are shown by convention. The gap depends on the order: in r²SCAN+rVV10 and on the same k-points, another state, with opposed spins and no net moment, has a gap that is 0.07 eV wider. The list leaves out further states, from +0.1 up."]}}